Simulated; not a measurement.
{"formula": "Lu0.125Gd0.875TaO4", "space_group": "P2/c", "property": "random alloy", "of": {"alloy": "Lu1-xGdxTaO4", "x": 0.875}, "method": {"name": "r²SCAN on a special quasirandom cell of 96 atoms, at 0 K and without the entropy of mixing; the gap is HSE06's without spin–orbit coupling, from that cell's highest filled level to its lowest empty one", "program": "The DFT code, and icet 4.0 for the arrangement"}, "notes": ["The gap is that of one small arrangement, whose outermost levels may lie on a few atoms, so it can differ in a larger cell.", "In our tests two codes' mixing energies differed by up to 1.3 meV per atom, which here would be 0.07 eV in the interaction parameter.", "r²SCAN can choose the wrong magnetic order for an end member, or give one to a crystal that really has none.", "The cell holds only 2 Lu atoms, so it is a rough stand-in for a random alloy.", "The distances are means over each shared site's 8 nearest atoms.", "The formation energy is relative to ferromagnetic hcp Gd, hcp Lu (ferromagnetic in r²SCAN, unlike the real metal; the moments lower that metal by about 25 meV per Lu atom), bcc Ta and O₂ molecules."], "values": {"band_gap_eV": 5.68, "mixing_energy_meV_per_atom": 1.4, "interaction_parameter_eV_per_shared_site": 0.075, "formation_energy_eV_per_atom": -3.512, "net_spin_moment_μB_per_atom": 0.0, "mean_sizes_of_spin_moments_in_atomic_spheres_μB": {"Gd": 6.87}, "density_g_per_cm3": 8.93, "volume_Å3_per_atom": 12.53, "volume_above_vegards_law_percent": 0.0, "mean_nearest_neighbour_distances_Å": {"Lu–O": 2.36, "Gd–O": 2.4}}, "structure": {"cell": {"a": 5.152, "b": 5.501, "c": 5.342, "beta": 96.61}, "sites": [[{"Lu": 0.125, "Gd": 0.875}, "2e", 0, 0.2339, 0.25], ["Ta", "2f", 0.5, 0.6921, 0.25], ["O", "4g", 0.2528, 0.0869, 0.6028], ["O", "4g", 0.2706, 0.4366, -0.0074]], "relaxed_in": "r²SCAN", "starting_structure": "one between the relaxed LuTaO4 and GdTaO4, both begun in the structure of LuTaO4, which is a calculated one from the Materials Project"}, "ground_state": {"method": "r²SCAN", "program": "dft", "energy_above_hull_meV_per_atom": 1}, "notes_on_the_results": {"notes": ["The cell's spins were started in the antiferromagnetic order that was found for GdTaO4. No other start was tried, so a lower state may exist, and a real alloy's spins may be disordered. The mixing energy is taken from each end member's own lowest state, which for LuTaO4 has no moments.", "The structure is the supercell's average, in LuTaO4's symmetry, and the atoms lie up to 0.06 Å from its sites. A learned potential took the relaxation's first steps, and DFT finished it."], "on_the_method": {"known_error": "In our tests on 35 oxides of early transition metals to which it gave over 4 eV, HSE06's gap was always wider than the measured one, mostly an edge of absorption, by 1.0 eV on average."}}, "run_times": {"this_property": ["r²SCAN single point, 3 runs (12 atoms): from 7 s (48 k-points) to 14 s (280 k-points) on 4 vCPUs (Intel Xeon), summing to 33 s.", "r²SCAN relaxation (12 atoms, 72 k-points, 7 steps): 12 s on 4 vCPUs (Intel Xeon 6975P-C).", "r²SCAN single point with band energies, 4 runs (12 atoms, 72 k-points): from 8 s (bands at 30 k-points) to 22 s (bands at 148 k-points) on 4 vCPUs, summing to 59 s.", "r²SCAN+SOC single point with band energies (12 atoms, 48 k-points, bands at 16 k-points): 20 s on 4 vCPUs (Intel Xeon 6975P-C).", "r²SCAN+SOC single point with band energies (12 atoms, 48 k-points, with a search for the band edges over many further k-points): 11 s on 16 vCPUs (Intel Xeon).", "The learned potential PET-OMat, first guess at the structure, which DFT may not use (12 atoms): 11 s on 4 vCPUs (Intel Xeon).", "r²SCAN single point, 13 runs (spin-polarised): from 8 s (12 atoms, 36 k-points, light settings) to 17 s (12 atoms, 60 k-points) on 4 vCPUs (AMD EPYC), summing to 2.7 min.", "r²SCAN single point, 7 runs (spin-polarised): from 8 s (24 atoms, 20 k-points, light settings) to 5.8 min (96 atoms, 48 k-points) on 16 vCPUs (AMD EPYC), summing to 6.9 min.", "r²SCAN relaxation, 2 runs (spin-polarised, 6 steps): 11 s (12 atoms, 60 k-points) and 3.1 min (96 atoms, 12 k-points) on 16 vCPUs (AMD EPYC).", "r²SCAN single point with band energies, 7 runs (spin-polarised): from 16 s (12 atoms, 280 k-points, bands at 15 k-points) to 13 min (96 atoms, 48 k-points, bands at 37 k-points) on 16 vCPUs (AMD EPYC), summing to 40 min.", "The learned potential PET-OMat, relaxations of the shaken end members, with the choice of their supercell (96 atoms): 56 s on 4 vCPUs (Intel Xeon).", "icet and the learned potential PET-OMat, search for a special quasirandom structure, and its relaxation to start DFT from (96 atoms): 69 s on 4 vCPUs (Intel Xeon).", "HSE06 single point with band energies (96 atoms, 8 k-points, bands at 2 k-points, spin-polarised): 8.8 min on 32 vCPUs (AMD EPYC).", "Together these used 19 vCPU-hours.", "Of these, the runs added for a random alloy's supercell (methods run: r²SCAN, a learned potential, HSE06) used 18 vCPU-hours.", "A calculation may also rest on runs that weren't added for it.", "Its runs, timed or not, include those on its pure end members."]}}